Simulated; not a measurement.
{"formula": "CuWO4", "space_group": "P-1", "property": "infrared spectrum", "method": {"name": "r²SCAN, from the harmonic vibrations at Γ and the Born charges, with those charges from Berry phases, and with the electronic permittivity in HSE06", "program": "dft", "known_error": "In our tests of r²SCAN on 200 measured infrared and Raman lines of 41 crystals, half of the frequencies were within 1.6% and nine in ten within 7%, soft ones worst, but no intensity was compared with a measurement; none of those tests was on a magnet."}, "notes": ["In our tests HSE06's electronic permittivity was 5% below the measured one in MnO, and 7 to 25% below PBEsol+U's in four oxides.", "By symmetry, the optical modes are 18Ag, seen in Raman spectra alone; and 15Au, seen in infrared spectra alone.", "Only a few kinds of bond are examined in naming a mode's motion, so it may also stretch others.", "The lines are at their harmonic, transverse frequencies. Stability away from Γ wasn't calculated. Intensities are areas, averaged over directions and for a mole of the formula as it's written. A relative one has the largest as 100, and is null where symmetry forbids the line. Only the main shares of the kinetic energy are given.", "The values leave out spin–orbit coupling.", "The remaining notes are on the crystal's structure and ground state.", "A crystal with this formula and space group has been made, but this one began from another, predicted structure, and needn't have the same arrangement of atoms.", "r²SCAN can choose the wrong magnetic order, or give one to a crystal that really has none."], "caution": "The crystal's structure or ground state is in some doubt; see the notes after the results.", "structure": {"cell": {"a": 5.166, "b": 5.401, "c": 5.785, "alpha": 113.82, "beta": 91.98, "gamma": 97.29}, "sites": [["Cu", "2i", 0.2365, 0.0452, 0.1507], ["W", "2i", 0.2403, 0.4574, 0.8057], ["O", "2i", 0.086, 0.7248, 0.2054], ["O", "2i", 0.1637, 0.774, 0.7983], ["O", "2i", 0.3282, 0.2667, 0.5035], ["O", "2i", 0.3986, 0.3105, 0.0307]], "relaxed_in": "r²SCAN", "starting_structure": "a calculated one from the Open Quantum Materials Database"}, "values": {"infrared_active_lines": 15, "strongest_line_cm-1": 713, "its_intensity_km_per_mol": 1166, "total_intensity_km_per_mol": 5194, "highest_polar_longitudinal_frequency_cm-1": 1026, "lines": [{"frequency_cm-1": 81, "symmetry": "Ag", "relative_intensity": null, "raman_active": true, "kinetic_energy": "W 70%, Cu 16%"}, {"frequency_cm-1": 121, "symmetry": "Ag", "relative_intensity": null, "raman_active": true, "kinetic_energy": "W 51%, Cu 36%"}, {"frequency_cm-1": 125, "symmetry": "Au", "relative_intensity": 1, "raman_active": false, "kinetic_energy": "Cu 76%, W 20%"}, {"frequency_cm-1": 146, "symmetry": "Ag", "relative_intensity": null, "raman_active": true, "kinetic_energy": "W 37%, Cu 37%, O 26%"}, {"frequency_cm-1": 159, "symmetry": "Ag", "relative_intensity": null, "raman_active": true, "kinetic_energy": "Cu 59%, W 29%"}, {"frequency_cm-1": 183, "symmetry": "Au", "relative_intensity": 2, "raman_active": false, "kinetic_energy": "O 96%"}, {"frequency_cm-1": 191, "symmetry": "Ag", "relative_intensity": null, "raman_active": true, "kinetic_energy": "O 61%, Cu 22%, W 17%"}, {"frequency_cm-1": 216, "symmetry": "Ag", "relative_intensity": null, "raman_active": true, "kinetic_energy": "O 55%, Cu 45%"}, {"frequency_cm-1": 223, "symmetry": "Au", "relative_intensity": 11, "raman_active": false, "kinetic_energy": "Cu 46%, O 40%"}, {"frequency_cm-1": 242, "symmetry": "Au", "relative_intensity": 23, "raman_active": false, "kinetic_energy": "O 72%, W 19%"}, {"frequency_cm-1": 245, "symmetry": "Ag", "relative_intensity": null, "raman_active": true, "kinetic_energy": "O 48%, W 38%"}, {"frequency_cm-1": 251, "symmetry": "Ag", "relative_intensity": null, "raman_active": true, "kinetic_energy": "O 80%, W 15%"}, {"frequency_cm-1": 276, "symmetry": "Au", "relative_intensity": 3, "raman_active": false, "kinetic_energy": "Cu 49%, O 31%, W 20%"}, {"frequency_cm-1": 296, "symmetry": "Au", "relative_intensity": 8, "raman_active": false, "kinetic_energy": "O 72%, Cu 24%"}, {"frequency_cm-1": 303, "symmetry": "Ag", "relative_intensity": null, "raman_active": true, "kinetic_energy": "O 79%, Cu 16%"}, {"frequency_cm-1": 304, "symmetry": "Au", "relative_intensity": 12, "raman_active": false, "kinetic_energy": "O 89%"}, {"frequency_cm-1": 357, "symmetry": "Ag", "relative_intensity": null, "raman_active": true, "kinetic_energy": "O 66%, Cu 29%"}, {"frequency_cm-1": 369, "symmetry": "Ag", "relative_intensity": null, "raman_active": true, "kinetic_energy": "O 79%"}, {"frequency_cm-1": 375, "symmetry": "Au", "relative_intensity": 7, "raman_active": false, "kinetic_energy": "O 84%"}, {"frequency_cm-1": 410, "symmetry": "Au", "relative_intensity": 14, "raman_active": false, "kinetic_energy": "O 87%"}, {"frequency_cm-1": 420, "symmetry": "Ag", "relative_intensity": null, "raman_active": true, "kinetic_energy": "O 95%"}, {"frequency_cm-1": 455, "symmetry": "Au", "relative_intensity": 20, "raman_active": false, "kinetic_energy": "O 93%"}, {"frequency_cm-1": 484, "symmetry": "Ag", "relative_intensity": null, "raman_active": true, "kinetic_energy": "O 94%"}, {"frequency_cm-1": 506, "symmetry": "Au", "relative_intensity": 55, "raman_active": false, "kinetic_energy": "O 94%", "motion": "stretches W–O"}, {"frequency_cm-1": 568, "symmetry": "Ag", "relative_intensity": null, "raman_active": true, "kinetic_energy": "O 99%", "motion": "stretches W–O"}, {"frequency_cm-1": 589, "symmetry": "Au", "relative_intensity": 67, "raman_active": false, "kinetic_energy": "O 92%", "motion": "stretches W–O"}, {"frequency_cm-1": 688, "symmetry": "Ag", "relative_intensity": null, "raman_active": true, "kinetic_energy": "O 94%", "motion": "stretches W–O"}, {"frequency_cm-1": 713, "symmetry": "Au", "relative_intensity": 100, "raman_active": false, "kinetic_energy": "O 91%", "motion": "stretches W–O"}, {"frequency_cm-1": 724, "symmetry": "Ag", "relative_intensity": null, "raman_active": true, "kinetic_energy": "O 95%", "motion": "stretches W–O"}, {"frequency_cm-1": 777, "symmetry": "Ag", "relative_intensity": null, "raman_active": true, "kinetic_energy": "O 94%", "motion": "stretches W–O"}, {"frequency_cm-1": 807, "symmetry": "Au", "relative_intensity": 59, "raman_active": false, "kinetic_energy": "O 96%", "motion": "stretches W–O"}, {"frequency_cm-1": 942, "symmetry": "Au", "relative_intensity": 65, "raman_active": false, "kinetic_energy": "O 96%", "motion": "stretches W–O"}, {"frequency_cm-1": 954, "symmetry": "Ag", "relative_intensity": null, "raman_active": true, "kinetic_energy": "O 95%", "motion": "stretches W–O"}]}, "ground_state": {"method": "r²SCAN", "program": "dft", "energy_above_hull_meV_per_atom": 46, "magnetic_order": "antiferromagnetic"}, "notes_on_the_results": {"notes": ["The Born charges, as means over directions and each element's atoms, are 2.32 for Cu, 5.77 for W and −2.02 for O. A line's dipole needn't follow from the mean Born charges, since their principal values run from 1.42 to 3.17 for Cu and from −4.10 to −0.65 for O.", "The remaining notes are on the crystal's structure and ground state.", "Another structure of this formula, a measured one (COD 2101692) in space group P-1 too but with its atoms arranged differently, lies 41 meV per atom below the crystal.", "Without a U, the gap in r²SCAN of a compound with moments on an open d shell can be several times too narrow."]}, "run_times": {"this_property": ["r²SCAN finite-difference Γ-point phonons with their ground state (24 atoms, 60 k-points, spin-polarised): 64 min on 16 vCPUs (AMD EPYC).", "r²SCAN single point with Berry-phase polarisation, 37 runs (24 atoms, 90 k-points, spin-polarised): 2.5 to 3.8 min each on 16 vCPUs (AMD EPYC), summing to 2.0 h.", "HSE06 single point (24 atoms, 18 k-points, spin-polarised): 42 s on 16 vCPUs (AMD EPYC).", "HSE06 DFPT permittivity and Born charges with their ground state (24 atoms, 18 k-points, spin-polarised): 18 min on 32 vCPUs (AMD EPYC).", "Together these used 58 vCPU-hours."]}}